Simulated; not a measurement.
{"fragment": "RuO(acac)", "formula": "RuC5H7O3", "abbreviations": {"acac": "acetylacetonate, C5H7O2"}, "face": "Ru(0001)", "about": "Part of a network of reactions for the thermal atomic layer deposition of Ru on itself. The slab was cut from the crystal at rev-vdW-DF2's lattice (a = 2.711, c = 4.276 Å), and is 6.4 Å thick, with its lowest 50% of atoms held. In rev-vdW-DF2's tests of this slab with Cl, CO and an adatom, a finer k-mesh than the energies' moved an energy of adsorption by up to 0.01 eV (0.5%), a wider cell (where the site was the same) by 0.01 eV (0.6%), and more held layers by 0.07 eV (3.3%), where the percentages are of those energies' mean size.", "method": "Plane-wave PAW DFT. rev-vdW-DF2 made the structures and vibrations, from starts that learned potentials proposed, and r²SCAN+rVV10, optB88-vdW and RPBE are single points on those structures. optB88-vdW is close kin to rev-vdW-DF2, so their agreement shows little, and RPBE has no dispersion, so it binds large fragments too weakly. A star marks what is adsorbed. Each fragment is alone in its cell on a clean face, where a film that grows is crowded and rough. Energies are electronic, with no zero-point energy unless they say so. The slab is Ru64, with its lowest 32 atoms held, in a cell of 1.02 nm² by 27.5 Å, with a dipole correction. Its k-mesh is 2×2 shifted for structures and 3×3 shifted for energies, which are extrapolated from a Gaussian smearing of 0.2 eV. Each energy had a search for lower electronic states. rev-vdW-DF2's also tested for a magnet, and the other methods have spin only where it found one. Free molecules and solids were relaxed in rev-vdW-DF2 too, in cells and meshes of their own, and each method has one cutoff for them and the slab. Atoms count as bonded within 1.22 times the sum of their covalent radii plus 0.1 Å, and hollows of different stacking aren't told apart. Wavenumbers are with the slab held still, so by the reduced mass the stretch of a bond to one of its atoms is too low, by up to about half where that atom is much the lighter.", "search": "The learned potential PET-MAD relaxed 64 starts, which were made by docking it at random sites. It then tried 32 changes to the lowest. Another learned potential relaxed 96 more starts. DFT relaxed 5 of the proposed structures.", "known_errors": ["Against 9 binding energies of H, O and small molecules on Ru, Rh and Ir, derived from measurements, the mean absolute error was 0.33 eV (29% of the mean size) in rev-vdW-DF2, 0.49 (43%) in r²SCAN+rVV10, 0.33 (29%) in optB88-vdW and 0.29 (25%) in RPBE. In rev-vdW-DF2, all of them were too strong. RPBE's error is mostly that of NH₃ and two alkanes, which it binds too weakly or not at all. In rev-vdW-DF2, 7 differences between them of over 0.2 eV (0.61 on average) were 25% off, and 100% had the right sign. So rev-vdW-DF2 missed our pass mark (0.2 eV and 25%, with differences under 50% off and 85% right in sign). Trends between faces are barely tested. No measured case had a halogen, a precursor or a large ligand, or was on Mo or a compound.", "In all 26 whole reactions that were checked against tabulated enthalpies (of metal halides, carbonyls and RuO₄), all four methods put the way from the gaseous precursor to the film too far uphill, by a mean 1.6 to 1.9 eV a molecule (47% to 57% of the mean size). Their spread doesn't show this error, and how it's shared among the steps is unknown.", "A random 75 early fragments were searched again, about three times as hard and from another seed. In rev-vdW-DF2 that found a state over 0.1 eV lower (3% of a mean formation energy) in 6 of them, by at most 0.8 eV. The larger ones among them had had about 50 to 65 starts on PET-MAD, where later ones have 112."], "first_starts_that_became_something_else_on_PET-MAD": {"RuO* + acac*": 2, "RuHO(CH3C(O)CC(CH3)O)*": 1, "RuO(CH3C(O)CC(CH3)O)* + H*": 1}, "formation_energy_eV": {"reaction": "Ru(solid) + 5 CH4(g) + 3 H2O(g) → RuO(acac)* + 9.5 H2(g)", "rev-vdW-DF2": 4.71, "r²SCAN+rVV10": 5.06, "optB88-vdW": 4.46, "RPBE": 7.55, "range": "3.09 eV, 57% of their mean size (0.60 eV without RPBE)", "signs": "agree"}, "in_rev-vdW-DF2": {"bonded": "Ru to 3 Ru; C to 1 Ru (×2); O to 1 Ru; O to 2 Ru", "bonds_to_the_slab_Å": {"Ru1–Ru(s)": [2.35, 2.51, 2.58], "C8–Ru(s)": [2.27], "C10–Ru(s)": [2.21], "O15–Ru(s)": [2.14], "O16–Ru(s)": [2.06, 2.07]}, "own_bonds_Å": {"C2–C6": 1.5, "Ru1–O7": 2.1, "C6–O7": 1.27, "C6–C8": 1.45, "C8–C10": 1.45, "C10–C11": 1.51, "Ru1–O15": 2.04, "C10–O15": 1.38, "Ru1–O16": 1.97}, "bader_charge_e": -0.93, "bader_charges_e": {"Ru1": 0.75, "C2": 0.01, "C6": 0.8, "O7": -1.09, "C8": -0.14, "C10": 0.42, "C11": 0.01, "O15": -1.01, "O16": -0.89}, "work_function_eV": {"clean": 5.3, "with_it": 4.3}, "d_band_centre_of_the_bonded_atoms_when_clean_eV": -1.46, "largest_move_of_a_slab_atom_Å": 0.21, "wavenumbers_cm-1": "68 84 98 111 117 158 161 187 219 247 264 276 290 295 334 386 409 430 492 496 552 580 644 799 835 900 961 979 990 1002 1097 1187 1218 1338 1351 1357 1371 1405 1425 1430 1475 2724 2915 2934 3003 3010 3038 3049", "poses_and_their_eV_above_it_on_the_structures_mesh": [["Ru to 3 Ru; C to 1 Ru (×2); O to 1 Ru; O to 2 Ru", 0.0], ["Ru to 3 Ru; C to 1 Ru (×2); O to 1 Ru; O to 2 Ru", 0.05], ["Ru to 3 Ru; O to 1 Ru; O to 2 Ru", 0.11], ["Ru to 3 Ru; C to 1 Ru (×2); O to 1 Ru (×2)", 0.17], ["Ru to 3 Ru; O to 1 Ru (×2)", 0.18]], "structure_Å": "Ru1 0.00 0.00 1.86; C2 -3.87 -0.41 3.74; H3 -3.77 -1.50 3.76; H4 -4.80 -0.13 3.24; H5 -3.91 -0.05 4.79; C6 -2.68 0.21 3.07; O7 -1.57 -0.40 3.20; C8 -2.84 1.49 2.42; H9 -3.80 1.97 2.67; C10 -1.76 2.42 2.16; C11 -1.84 3.81 2.74; H12 -2.87 4.20 2.74; H13 -1.45 3.79 3.77; H14 -1.19 4.54 2.20; O15 -0.45 1.97 2.16; O16 0.92 -1.72 1.65; Ru(s) -1.29 -0.58 -0.01; Ru(s) 0.20 1.90 0.12; Ru(s) 1.67 -0.59 0.09; Ru(s) -2.60 1.86 0.19; Ru(s) 0.19 -2.86 0.07"}, "run_times": ["a search for a fragment's poses with the learned potential PET-MAD (80 atoms): 306 s on 16 vCPUs (AMD EPYC).", "relaxations with a learned potential, and not DFT (80 atoms): 14 s on one shared H100.", "rev-vdW-DF2 relaxation of a slab, 6 runs (64 to 80 atoms): 29 to 362 s each on 16 vCPUs (AMD EPYC, Intel Xeon).", "rev-vdW-DF2 single point on a slab, with a search for lower electronic states, 3 runs (64 to 80 atoms): 17 to 271 s each on 16 vCPUs (AMD EPYC).", "r²SCAN+rVV10 single point on a slab, with a search for lower electronic states, 2 runs (64 to 80 atoms): 153 to 195 s each on 16 vCPUs (AMD EPYC).", "optB88-vdW single point on a slab, with a search for lower electronic states, 2 runs (64 to 80 atoms): 38 to 42 s each on 16 vCPUs (AMD EPYC).", "RPBE single point on a slab, with a search for lower electronic states, 2 runs (64 to 80 atoms): 31 to 62 s each on 16 vCPUs (AMD EPYC).", "rev-vdW-DF2 force constants of an adsorbate by finite differences in the DFT code, 3 runs (80 atoms): 467 to 626 s each on 16 vCPUs (AMD EPYC)."]}